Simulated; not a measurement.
{"formula": "BiRhO3", "space_group": "Pnma", "property": "band gap under pressure", "method": {"name": "r²SCAN, from cells of slightly less and more volume with the shape and atoms relaxed, at 0 K", "program": "dft", "known_error": "In our tests of r²SCAN on nine mostly stiff crystals without moments, the gap's dE/d ln V was on average 1.0 eV from the measured one and its dE/dP 7 meV per GPa, though a soft crystal's error per GPa can be many times that."}, "notes": ["The slopes leave out spin–orbit coupling, which can change them.", "The remaining notes are on the crystal's structure and ground state.", "A real form can lie above another if it is made at high pressure or temperature. DFT can also misrank two forms, as r²SCAN puts rutile above anatase, and hcp Co above bcc."], "caution": "The crystal's structure or ground state is in some doubt; see the notes after the results.", "structure": {"cell": {"a": 5.853, "b": 7.756, "c": 5.361}, "sites": [["Bi", "4c", 0.0632, 0.25, 0.4846], ["Rh", "4a", 0, 0, 0], ["O", "4c", 0.4589, 0.25, 0.618], ["O", "8d", 0.1865, 0.5428, 0.6723]], "relaxed_in": "r²SCAN", "starting_structure": "a calculated one from the Materials Project"}, "values": {"gap_slope_with_pressure_meV_per_GPa": 6.9, "gap_slope_with_log_volume_eV": -1.33, "least_direct_gap_slope_with_log_volume_eV": -1.46, "hydrostatic_bulk_modulus_GPa": 192}, "ground_state": {"method": "r²SCAN", "program": "dft", "energy_above_hull_meV_per_atom": 26, "band_gap_eV": 0.64, "band_gap_with_spin_orbit_eV": 0.61, "magnetic_order": "none"}, "notes_on_the_results": {"notes": ["With 2% less and more volume (steps of 0.02 in ln V), and the shape and atoms relaxed, the pressure changes by +4.01 and −3.69 GPa, which is a bulk modulus of 192 GPa. Each 1% of volume changes a by 0.21%, b by 0.31% and c by 0.47%.", "The r²SCAN gap changes by +27 meV when squeezed and by −26 meV when stretched, so dE/d ln V is −1.33 eV and dE/dP is 6.9 meV per GPa.", "The least direct gap changes by +29 meV when squeezed and by −29 meV when stretched, so its dE/d ln V is −1.46 eV and its dE/dP is 7.6 meV per GPa.", "The remaining notes are on the crystal's structure and ground state.", "Another structure of this formula, one built by analogy with a form of CaRhO₃, in space group Cmcm, lies 25 meV per atom below the crystal.", "In our tests on compounds of Rh, Ir, Pd, Pt or Au with oxygen or a halogen, so narrow a gap in r²SCAN was typically 45 to 65% narrower than HSE06's, which may itself be too wide."]}, "run_times": {"this_property": ["r²SCAN relaxation in a fixed cell, 8 runs (20 atoms, 160 k-points): from 10 s (1 step) to 23 s (5 steps) on 16 vCPUs (AMD EPYC), summing to 2.1 min.", "r²SCAN single point with band energies, 3 runs (20 atoms, 96 k-points, bands at 49 k-points): 7 to 12 s each on 16 vCPUs (AMD EPYC), summing to 30 s.", "Together these used 42 vCPU-minutes."]}}